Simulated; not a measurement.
{"formula": "Ag3PSe4", "space_group": "I-42m", "property": "Seebeck coefficient against doping and temperature", "of": {"carriers": "electrons"}, "method": {"name": "Boltzmann equation at a constant relaxation time, on r²SCAN's bands with spin–orbit coupling and without rVV10", "program": "The DFT code and BoltzTraP2 26.3.1", "known_error": "In our tests on 18 doped crystals with gaps under 1 eV in r²SCAN, it missed 76 measured coefficients by 24 μV/K in the median, and nine in ten by under 100."}, "notes": ["BoltzTraP2 interpolated the bands from 314 k-points that symmetry leaves distinct, and misses further points near the edges by about 1 meV.", "Each mass is that of one parabolic band with as many electrons and the same conductivity or Seebeck coefficient. Those are of the electrons alone, and count the undoped crystal's own among them.", "The values without an axis are for grains of all orientations side by side.", "While one sign of carrier conducts, the coefficient depends on how the relaxation time changes with energy, and not on its length. The second set of values has scattering in proportion to the density of states, which in doped crystals missed measurements by more, nearly always falling short, and sometimes had the wrong sign.", "Doping only moves the Fermi level in the static crystal's bands, which is crude at 10²¹ per cm³. Phonon drag and polarons are left out, and whether the crystal can be so doped or so heated isn't calculated.", "The remaining notes are on the crystal's structure and ground state.", "r²SCAN+rVV10 puts Cu's and Ag's filled d levels too high, so such a compound's gap is typically 0.6 to 1.1 eV too narrow, and can close."], "caution": "Some of these results are doubtful; see the notes after them.", "values": {"net_doping_per_cm3": [1e+18, 1e+19, 1e+20, 1e+21], "seebeck_coefficient_microvolt_per_K": {"300 K": [-226, -81, -26, null], "600 K": [-319, -147, -63, null], "900 K": [-269, -206, -108, null]}, "seebeck_coefficient_with_scattering_by_density_of_states_microvolt_per_K": {"300 K": [-171, -39, 7, null], "600 K": [-255, -86, 13, null], "900 K": [-260, -128, 0, null]}, "seebeck_coefficient_by_axis_microvolt_per_K": {"a": {"300 K": [-226, -80, -26, null], "600 K": [-319, -147, -66, null], "900 K": [-260, -206, -115, null]}, "c": {"300 K": [-226, -81, -26, null], "600 K": [-321, -148, -56, null], "900 K": [-288, -203, -92, null]}}, "conductivity_over_relaxation_time_1e18_per_ohm_m_s": {"300 K": [0.21, 1.8, 10, null], "600 K": [0.18, 1.6, 9.5, null], "900 K": [0.3, 1.4, 8.3, null]}, "conductivity_over_relaxation_time_by_axis_1e18_per_ohm_m_s": {"a": {"300 K": [0.22, 1.9, 10, null], "600 K": [0.19, 1.7, 9.9, null], "900 K": [0.31, 1.5, 8.8, null]}, "c": {"300 K": [0.19, 1.6, 9.5, null], "600 K": [0.17, 1.5, 8.7, null], "900 K": [0.27, 1.3, 7.3, null]}}, "undoped_seebeck_coefficient_microvolt_per_K": {"600 K": -356, "900 K": -230}, "undoped_seebeck_coefficient_with_scattering_by_density_of_states_microvolt_per_K": {"600 K": -475, "900 K": -291}, "undoped_seebeck_coefficient_by_axis_microvolt_per_K": {"a": {"600 K": -328, "900 K": -214}, "c": {"600 K": -423, "900 K": -269}}, "undoped_conductivity_over_relaxation_time_1e18_per_ohm_m_s": {"600 K": 0.016, "900 K": 0.22}, "undoped_conductivity_over_relaxation_time_by_axis_1e18_per_ohm_m_s": {"a": {"600 K": 0.017, "900 K": 0.23}, "c": {"600 K": 0.013, "900 K": 0.19}}, "undoped_carriers_of_each_sign_per_cm3": {"600 K": 7.4e+16, "900 K": 1.3e+18}, "fermi_level_above_the_conduction_band_bottom_eV": {"300 K": [0.01, 0.12, 0.42, null], "600 K": [-0.06, 0.1, 0.39, null], "900 K": [-0.1, 0.05, 0.33, null]}, "conductivity_mass_in_electron_masses": {"300 K": [0.13, 0.16, 0.28, null], "600 K": [0.15, 0.17, 0.3, null], "900 K": [0.19, 0.2, 0.34, null]}, "seebeck_mass_in_electron_masses": {"300 K": [0.12, 0.13, 0.19, null], "600 K": [0.13, 0.14, 0.23, null], "900 K": [0.15, 0.16, 0.28, null]}, "highest_power_factor_over_relaxation_time_1e10_W_per_m_K2_s": {"300 K": 1.3, "600 K": 7.3, "900 K": 19}, "doping_at_that_power_factor_per_cm3": {"300 K": 4e+18, "600 K": 2e+20, "900 K": 3e+20}, "seebeck_coefficient_at_that_power_factor_microvolt_per_K": {"300 K": -133, "600 K": -70, "900 K": -104}, "with_a_coefficient_of_at_least_100_microvolt_per_K": {"highest_power_factor_over_relaxation_time_1e10_W_per_m_K2_s": {"600 K": 3.5}, "doping_at_that_power_factor_per_cm3": {"600 K": 1e+19}, "seebeck_coefficient_at_that_power_factor_microvolt_per_K": {"600 K": -136}}, "gap_of_these_bands_eV": 0.65}, "structure": {"cell": {"a": 5.931, "c": 11.221}, "sites": [["Ag", "2a", 0, 0, 0], ["Ag", "4d", 0, 0.5, 0.25], ["P", "2b", 0, 0, 0.5], ["Se", "8i", 0.2183, 0.2183, 0.386]], "relaxed_in": "r²SCAN+rVV10", "starting_structure": "a calculated one from the Open Quantum Materials Database"}, "ground_state": {"method": "r²SCAN+rVV10", "program": "dft", "energy_above_hull_meV_per_atom": 41, "magnetic_order": "none"}, "notes_on_the_results": {"notes": ["The undoped crystal's own electrons and holes change the coefficient by 10 μV/K or more up to 10¹⁸ per cm³ at 900 K, and the second set's often at heavier doping and lower temperature too. Those values hang on the gap, and on giving electrons and holes the same relaxation time. r²SCAN usually makes a gap too narrow. HSE06 gives these bands a gap of 1.29 eV.", "The bands have a gap of 0.65 eV, against a gap of 0.66 eV without spin–orbit coupling.", "Within 0.3 eV of their bottom, the conduction bands have minima at Γ (one valley).", "The undoped values hang on the gap, and the coefficient above all on the assumption that electrons and holes have the same relaxation time. At 600 K they hold only for a perfect crystal, since a real one's defects can outnumber so few carriers. At 300 K the gap is too wide for the sums to give them.", "A null Seebeck coefficient at one doping is where the Fermi level would lie over 0.5 eV beyond the gap, which wasn't calculated.", "The highest power factor is sought among the dopings of 10¹⁷ to 10²¹ per cm³ that give the coefficient the carriers' own sign, and leave the Fermi level within 0.5 eV of the gap. At 600 and 900 K it is still rising at one of those limits. At 600 K its coefficient is under 100 μV/K in size, so the carriers' own conduction of heat would leave a poor thermoelectric.", "The remaining notes are on the crystal's structure and ground state.", "Another structure of this formula, one from the Materials Project in space group Pmn2_1, lies 26 meV per atom below the crystal."]}, "run_times": {"this_property": ["r²SCAN single point, 2 runs (8 atoms): 9 s (75 k-points) and 16 s (200 k-points) on 4 vCPUs (AMD EPYC).", "r²SCAN single point with band energies, 2 runs (8 atoms, 147 k-points): 16 s (bands at 20 k-points) and 27 s (bands at 70 k-points) on 4 vCPUs (AMD EPYC).", "r²SCAN+SOC single point with band energies, 4 runs (8 atoms, 5×5×5 k-mesh): from 8 s (bands at 27 k-points) to 94 s (bands at 138 k-points) on 16 vCPUs, summing to 2.6 min.", "BoltzTraP2, band interpolation and Boltzmann transport (8 atoms, 12 bands, 314 irreducible k-points): 15 s on 4 vCPUs (AMD EPYC).", "BoltzTraP2, band interpolation and search for valleys (8 atoms, 12 bands, 314 irreducible k-points): 14 s on 4 vCPUs (AMD EPYC).", "Together these used 48 vCPU-minutes."]}}